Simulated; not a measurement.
{"material": "amorphous Mg₀.₇Hf₀.₃O₁.₁₁N₀.₁₂ on 4H-SiC", "family": "amorphous insulators on GaN and silicon carbide", "design": {"channel": "4H-SiC", "host": "Mg", "guest": "Hf", "share": 0.3, "nitrogen": 0.1}, "what": "one cell of amorphous Mg₀.₇Hf₀.₃O₁.₁₁N₀.₁₂", "formula": "Hf16Mg37N6O60", "method": "Quenched from the melt with the learned potential PET-MAD, which also gave the vibrations, and relaxed with its cell in r²SCAN (our DFT code). The gap with vibrations is from one snapshot, so its difference from the gap at rest is noisy. A gap is at Γ. It passes over one filled level for every 20 anions, and up to as many empty ones that are spread over fewer than ten atoms. The optical permittivity is from r²SCAN in VASP.", "check_against_measurements": {"summary": "Barriers for holes were compared with 18 photoemission values from three groups, mostly of simple oxides on GaN. A change of insulator within one group's values was 0.63 eV off, against 1.03 eV for predicting no change, but among the metal oxides alone it was hardly better than predicting no change. Barriers for electrons failed the same check (1.6 eV off, no better than no change), and oxynitrides, the interface's own dipole and the other properties are unchecked.", "properties": {"barrier for holes": {"bar": "missed, with an error in a change of 0.63 eV, where 0.5 was allowed and predicting no change gives 1.03", "least_change_taken_as_resolved": "0.65 eV"}}, "failed": {"barrier for electrons": "an error in a change of 1.63 eV, against a bar of 0.50 and 1.60 for predicting no change"}}, "known_limit": "Against 12 measured cases on GaN and SiC, ten of this method's conduction edges were within about 0.8 eV, as often high as low. MgO's was about 3 eV too low, and that of an oxide of Al and Ti 1.5 eV too high. So a change in the barrier for electrons between insulators was no better than predicting none.", "caveats": ["By our own rule, a cell is partly crystallised if its cations' strongest Bragg peak is over half a perfect crystal's. Glassy ones have 0.15 to 0.4 of it, and some lie between.", "The hybrid's gaps of these glasses can miss those of real films by about 2 eV either way. Silica's is 9.9 eV against a measured 8.9 (Afanas'ev and Stesmans, 2000), and MgO's barriers on GaN are 2.3 eV for holes and 0.1 for electrons, against a measured 1.2 and 2.8 (Supardan and colleagues, 2019)."], "quench_ps": 14.1, "partly_crystallised": false, "density_g_cm3": 5.247, "optical_permittivity_zz": 3.363, "gap_ev": {"r2scan": 3.373, "hse06": 4.203, "dielectric_dependent_pbe0": 5.319, "dielectric_dependent_pbe0_with_vibrations": 5.124}, "cations": {"Hf": {"anions_around": 5.625, "median_bond_angstrom": 2.078}, "Mg": {"anions_around": 4.378, "median_bond_angstrom": 2.008}}, "largest_force_left_ev_angstrom": 0.011, "structure_from_learned_potential": {"lattice_angstrom": [[11.449, 0.0, 0.0], [0.0, 11.449, 0.0], [0.0, 0.0, 11.449]], "sites_fractional": [["O", 0.8919, 0.0562, 0.9035], ["Hf", 0.0957, 0.7409, 0.3146], ["O", 0.5693, 0.1797, 0.9994], ["O", 0.6408, 0.7806, 0.156], ["Hf", 0.7541, 0.7671, 0.3071], ["O", 0.0195, 0.5658, 0.3761], ["Hf", 0.3741, 0.3984, 0.8611], ["Mg", 0.0594, 0.0367, 0.2479], ["O", 0.2566, 0.6506, 0.3151], ["Hf", 0.0024, 0.0081, 0.7716], ["Mg", 0.7281, 0.0555, 0.6051], ["O", 0.0499, 0.9624, 0.0867], ["N", 0.9869, 0.2898, 0.539], ["Mg", 0.7636, 0.0923, 0.3047], ["O", 0.4311, 0.8539, 0.2435], ["O", 0.5666, 0.092, 0.5472], ["O", 0.6569, 0.3107, 0.6081], ["O", 0.7182, 0.3701, 0.3764], ["Mg", 0.5646, 0.9284, 0.4609], ["Mg", 0.2343, 0.6163, 0.4903], ["O", 0.5416, 0.3262, 0.8159], ["O", 0.5018, 0.9106, 0.9949], ["O", 0.4788, 0.564, 0.2496], ["O", 0.7914, 0.2714, 0.9741], ["O", 0.1832, 0.4462, 0.1544], ["Hf", 0.6476, 0.3874, 0.9531], ["Mg", 0.8743, 0.5233, 0.7373], ["Mg", 0.889, 0.7635, 0.8537], ["Hf", 0.1703, 0.9477, 0.48], ["Hf", 0.1116, 0.7459, 0.6847], ["O", 0.2448, 0.4987, 0.9145], ["Mg", 0.31, 0.4781, 0.2771], ["O", 0.923, 0.7104, 0.6923], ["Hf", 0.7253, 0.1064, 0.9376], ["Mg", 0.9673, 0.1078, 0.0478], ["O", 0.6767, 0.9442, 0.3167], ["O", 0.4844, 0.6564, 0.9242], ["Mg", 0.1904, 0.6016, 0.0425], ["O", 0.1752, 0.8968, 0.2943], ["Mg", 0.6463, 0.4837, 0.2745], ["O", 0.2163, 0.146, 0.5156], ["O", 0.8643, 0.4978, 0.5679], ["O", 0.424, 0.2688, 0.4799], ["Mg", 0.6162, 0.8964, 0.7559], ["O", 0.0332, 0.0262, 0.412], ["Mg", 0.3158, 0.9311, 0.7277], ["O", 0.1557, 0.934, 0.6604], ["Mg", 0.8442, 0.8476, 0.5997], ["N", 0.1162, 0.5646, 0.6271], ["Mg", 0.4249, 0.6659, 0.6812], ["Mg", 0.8128, 0.303, 0.1681], ["Mg", 0.5937, 0.4516, 0.6927], ["O", 0.7615, 0.6039, 0.2554], ["O", 0.3203, 0.2356, 0.9652], ["N", 0.1066, 0.7704, 0.4978], ["Mg", 0.8171, 0.5852, 0.0938], ["Mg", 0.3384, 0.3904, 0.583], ["O", 0.7811, 0.1573, 0.4662], ["O", 0.7185, 0.7931, 0.8425], ["O", 0.3912, 0.6705, 0.5108], ["O", 0.6486, 0.3612, 0.1455], ["O", 0.6038, 0.1665, 0.2799], ["Mg", 0.7134, 0.819, 0.0088], ["Mg", 0.4185, 0.0677, 0.9794], ["O", 0.4277, 0.0728, 0.1539], ["N", 0.2319, 0.4234, 0.4392], ["O", 0.6732, 0.5547, 0.0107], ["Mg", 0.0298, 0.5063, 0.2118], ["Mg", 0.9423, 0.1191, 0.5092], ["O", 0.4741, 0.4223, 0.0096], ["Hf", 0.8064, 0.3396, 0.5194], ["Mg", 0.1587, 0.8943, 0.973], ["Mg", 0.2638, 0.2552, 0.3747], ["O", 0.2544, 0.7587, 0.0142], ["O", 0.9262, 0.8103, 0.2737], ["O", 0.5968, 0.6253, 0.6773], ["Mg", 0.643, 0.6361, 0.845], ["O", 0.6726, 0.8854, 0.5955], ["O", 0.8864, 0.1471, 0.1979], ["Hf", 0.4303, 0.7097, 0.3441], ["Mg", 0.1274, 0.2329, 0.634], ["O", 0.0432, 0.8441, 0.8441], ["Mg", 0.1397, 0.4704, 0.7806], ["Mg", 0.6564, 0.7142, 0.5542], ["O", 0.0668, 0.6651, 0.1498], ["O", 0.1928, 0.1568, 0.2361], ["O", 0.2689, 0.7413, 0.7608], ["Mg", 0.5995, 0.235, 0.4432], ["O", 0.0966, 0.1478, 0.7731], ["N", 0.3592, 0.9589, 0.4557], ["O", 0.7228, 0.4764, 0.8107], ["O", 0.5897, 0.752, 0.4042], ["O", 0.4591, 0.8419, 0.7515], ["O", 0.9067, 0.4386, 0.1187], ["O", 0.2858, 0.9828, 0.8959], ["O", 0.6597, 0.069, 0.7792], ["Hf", 0.0681, 0.445, 0.5001], ["Hf", 0.5662, 0.9414, 0.1679], ["Hf", 0.5114, 0.2426, 0.1579], ["Mg", 0.9721, 0.8102, 0.1097], ["O", 0.4141, 0.4846, 0.7067], ["O", 0.9866, 0.468, 0.8459], ["O", 0.7125, 0.9864, 0.0609], ["O", 0.2487, 0.3243, 0.7316], ["N", 0.8958, 0.0065, 0.6395], ["O", 0.3883, 0.1047, 0.7194], ["O", 0.3649, 0.3147, 0.2263], ["Hf", 0.3918, 0.7965, 0.9149], ["Hf", 0.2135, 0.2765, 0.1068], ["O", 0.8613, 0.7324, 0.017], ["Mg", 0.3223, 0.9855, 0.2662], ["Hf", 0.3881, 0.1083, 0.5449], ["Mg", 0.9515, 0.3631, 0.968], ["Mg", 0.2536, 0.1578, 0.8255], ["Mg", 0.5587, 0.1918, 0.7122], ["Mg", 0.9391, 0.6454, 0.5183], ["Mg", 0.5176, 0.5812, 0.0751], ["O", 0.0649, 0.2467, 0.0264], ["O", 0.8086, 0.7382, 0.475]]}, "structure_after_r2scan": {"lattice_angstrom": [[11.566, -0.009, 0.125], [-0.009, 11.514, -0.242], [0.125, -0.242, 11.411]], "sites_fractional": [["O", 0.8929, 0.0492, 0.9105], ["Hf", 0.1032, 0.739, 0.3152], ["O", 0.5631, 0.1754, 0.0016], ["O", 0.6368, 0.7647, 0.1502], ["Hf", 0.7559, 0.7694, 0.3057], ["O", 0.0293, 0.5701, 0.3785], ["Hf", 0.3714, 0.4007, 0.859], ["Mg", 0.0887, 0.0218, 0.2516], ["O", 0.2624, 0.6485, 0.3105], ["Hf", 0.0017, 0.0097, 0.7719], ["Mg", 0.7263, 0.0647, 0.6211], ["O", 0.049, 0.9571, 0.096], ["N", 0.9897, 0.2923, 0.535], ["Mg", 0.7446, 0.1065, 0.2977], ["O", 0.4322, 0.8389, 0.2458], ["O", 0.5626, 0.1096, 0.5793], ["O", 0.6542, 0.3707, 0.5409], ["O", 0.7975, 0.3781, 0.3203], ["Mg", 0.563, 0.9313, 0.4668], ["Mg", 0.2344, 0.6166, 0.4867], ["O", 0.5358, 0.3198, 0.8007], ["O", 0.4843, 0.9088, 0.0014], ["O", 0.4917, 0.5575, 0.253], ["O", 0.7848, 0.2787, 0.9563], ["O", 0.1801, 0.4453, 0.1593], ["Hf", 0.6421, 0.3858, 0.9407], ["Mg", 0.8672, 0.4773, 0.7285], ["Mg", 0.8913, 0.7651, 0.8449], ["Hf", 0.1728, 0.9516, 0.4859], ["Hf", 0.1136, 0.7491, 0.6821], ["O", 0.2405, 0.4995, 0.9164], ["Mg", 0.3082, 0.4751, 0.2782], ["O", 0.9305, 0.7357, 0.6773], ["Hf", 0.7323, 0.1049, 0.9611], ["Mg", 0.9675, 0.098, 0.0565], ["O", 0.6677, 0.9514, 0.3129], ["O", 0.4923, 0.6627, 0.9286], ["Mg", 0.1951, 0.5999, 0.052], ["O", 0.1891, 0.8937, 0.299], ["Mg", 0.6632, 0.4808, 0.2714], ["O", 0.2118, 0.1423, 0.5272], ["O", 0.8763, 0.4979, 0.5594], ["O", 0.4115, 0.2659, 0.4867], ["Mg", 0.621, 0.8924, 0.7647], ["O", 0.0378, 0.0234, 0.4123], ["Mg", 0.3144, 0.928, 0.7384], ["O", 0.1575, 0.9383, 0.6653], ["Mg", 0.8465, 0.8595, 0.591], ["N", 0.1205, 0.5695, 0.6314], ["Mg", 0.4246, 0.6679, 0.6784], ["Mg", 0.8083, 0.3165, 0.1547], ["Mg", 0.5854, 0.454, 0.6764], ["O", 0.768, 0.609, 0.2459], ["O", 0.3172, 0.238, 0.9715], ["N", 0.1162, 0.7725, 0.4971], ["Mg", 0.8252, 0.5821, 0.0801], ["Mg", 0.3317, 0.3962, 0.5853], ["O", 0.7786, 0.1637, 0.466], ["O", 0.7223, 0.7844, 0.8386], ["O", 0.3911, 0.6655, 0.5099], ["O", 0.6408, 0.3656, 0.1373], ["O", 0.5995, 0.1991, 0.3008], ["Mg", 0.7196, 0.8032, 0.0066], ["Mg", 0.4086, 0.0637, 0.9969], ["O", 0.4379, 0.0697, 0.1735], ["N", 0.2329, 0.426, 0.4397], ["O", 0.6828, 0.5519, 0.9984], ["Mg", 0.0216, 0.505, 0.2113], ["Mg", 0.9405, 0.1212, 0.5073], ["O", 0.4751, 0.4374, 0.9958], ["Hf", 0.8163, 0.3454, 0.4819], ["Mg", 0.1549, 0.8894, 0.9734], ["Mg", 0.2643, 0.2546, 0.38], ["O", 0.2489, 0.7565, 0.0155], ["O", 0.9269, 0.8109, 0.2777], ["O", 0.593, 0.6286, 0.6715], ["Mg", 0.6435, 0.631, 0.8361], ["O", 0.6736, 0.8944, 0.598], ["O", 0.8291, 0.1473, 0.1506], ["Hf", 0.438, 0.7003, 0.3457], ["Mg", 0.1186, 0.2372, 0.6439], ["O", 0.0436, 0.8467, 0.8444], ["Mg", 0.1403, 0.4751, 0.781], ["Mg", 0.6576, 0.7204, 0.5556], ["O", 0.0656, 0.6615, 0.1525], ["O", 0.1895, 0.1619, 0.2412], ["O", 0.2706, 0.7488, 0.7625], ["Mg", 0.5821, 0.2366, 0.4671], ["O", 0.0888, 0.1527, 0.7823], ["N", 0.3666, 0.9657, 0.4656], ["O", 0.712, 0.4673, 0.7934], ["O", 0.5918, 0.7566, 0.4067], ["O", 0.4617, 0.8447, 0.7571], ["O", 0.913, 0.4402, 0.1003], ["O", 0.2759, 0.9866, 0.9087], ["O", 0.6658, 0.0616, 0.7998], ["Hf", 0.069, 0.4487, 0.5024], ["Hf", 0.5621, 0.9242, 0.1629], ["Hf", 0.5125, 0.2437, 0.1672], ["Mg", 0.9735, 0.8036, 0.1131], ["O", 0.4111, 0.4895, 0.7096], ["O", 0.9863, 0.44, 0.8285], ["O", 0.7014, 0.9672, 0.0564], ["O", 0.2461, 0.3268, 0.7296], ["N", 0.8966, 0.0182, 0.6411], ["O", 0.3758, 0.0973, 0.7366], ["O", 0.3631, 0.3149, 0.2249], ["Hf", 0.3877, 0.7901, 0.9156], ["Hf", 0.2091, 0.277, 0.1127], ["O", 0.8697, 0.7289, 0.0097], ["Mg", 0.3394, 0.9746, 0.2829], ["Hf", 0.3804, 0.1149, 0.5623], ["Mg", 0.9552, 0.3459, 0.9573], ["Mg", 0.2423, 0.1523, 0.8408], ["Mg", 0.5357, 0.1569, 0.76], ["Mg", 0.9364, 0.6495, 0.5175], ["Mg", 0.535, 0.5911, 0.0778], ["O", 0.0625, 0.237, 0.0353], ["O", 0.8074, 0.7397, 0.4713]]}, "run_times": ["r²SCAN and HSE06 on the channel's crystal in our DFT code (8 atoms): 8 s on 16 vCPUs (Intel Xeon).", "melt, quench and vibrations of the glass with PET-MAD, 6 runs (119 atoms): 2,319 to 2,494 s each on 4 vCPUs (AMD EPYC).", "r²SCAN relaxation of the glass in our DFT code, 6 runs (119 atoms): 275 to 1,080 s each on 16 vCPUs (Intel Xeon).", "levels of the glass in our DFT code, once with HSE06 and twice with dielectric-dependent PBE0, 6 runs (119 atoms): 755 to 1,123 s each on 16 vCPUs (Intel Xeon).", "melt and quench of the insulator on the channel with PET-MAD, 10 runs (291 atoms): 628 to 1,644 s each on 16 vCPUs (AMD EPYC, Intel Xeon).", "r²SCAN relaxation of the stack in our DFT code, 10 runs (387 atoms): 293 to 510 s each on 16 vCPUs (Intel Xeon)."]}